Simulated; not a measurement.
{"material": "amorphous Hf₅₇La₂₃Sr₁₁Si₉ oxide", "nominal_atomic_percent": {"Hf": 20.54, "La": 8.29, "O": 63.96, "Si": 3.24, "Sr": 3.96}, "how_its_cells_were_made": "The learned potential PET-MAD-S 1.6 cooled 6 melts of about 98 atoms (starting temperature 4300 to 4500 K) at 94 to 99 K/ps, with its pressure corrected to DFT's, to 45% of their starting temperature, and then to 300 K in a few ps. VASP, in r²SCAN+rVV10 without spin, then relaxed each glass's atoms and volume at 0 K. Springs kept the hot anions from pairing. So fast a quench leaves more disorder than a real glass has, and the composition may really crystallise or unmix.", "cell": "Number 2 of 6. One cell's values scatter about the glass's.", "atoms_in_the_cell": {"Hf": 20, "La": 8, "O": 62, "Si": 3, "Sr": 4}, "structure": {"method": "A learned potential's quench, last relaxed in r²SCAN+rVV10 by our DFT code.", "cubic_cell_side_angstrom": 10.986, "positions_angstrom": {"Hf": [[0.3, 7.99, 7.53], [5.08, 4.7, 6.38], [8.95, 8.2, 4.59], [0.03, 5.91, 4.01], [3.27, 5.68, 8.51], [1.25, 3.12, 9.93], [10.36, 1.12, 0.22], [10.4, 1.55, 7.38], [0.41, 6.99, 10.32], [3.86, 0.82, 0.23], [3.9, 10.28, 3.62], [2.82, 7.15, 5.22], [7.95, 7.19, 10.58], [1.56, 10.59, 9.21], [5.56, 6.67, 2.78], [8.12, 6.64, 7.14], [1.23, 10.27, 5.63], [9.65, 4.55, 0.59], [4.78, 2.9, 3.09], [0.11, 4.73, 6.96]], "La": [[7.79, 4.57, 4.12], [0.7, 2.31, 3.58], [2.97, 2.15, 6.48], [8.49, 9.85, 8.68], [5.43, 4.69, 10.92], [2.19, 4.95, 1.63], [3.69, 8.31, 0.47], [7.89, 3.5, 8.56]], "O": [[4.91, 8.69, 2.61], [7.28, 7.5, 8.71], [8.17, 9.1, 10.9], [8.31, 2.17, 4.14], [2.03, 8.6, 6.59], [6.59, 10.0, 7.1], [9.78, 0.94, 2.25], [1.44, 8.56, 9.26], [4.34, 2.62, 1.11], [9.37, 8.23, 6.66], [6.94, 7.69, 5.81], [5.03, 1.01, 3.75], [2.57, 1.56, 9.89], [7.9, 5.01, 10.49], [2.91, 3.27, 3.49], [10.19, 7.54, 3.18], [8.5, 1.1, 7.7], [1.0, 3.13, 7.89], [9.22, 6.14, 5.19], [9.71, 6.61, 0.49], [3.01, 4.49, 6.69], [4.88, 9.46, 5.29], [2.44, 0.1, 7.38], [2.42, 8.93, 4.15], [0.47, 10.49, 0.14], [0.29, 4.08, 5.02], [0.83, 2.42, 0.9], [1.16, 6.14, 8.45], [1.55, 7.41, 0.89], [9.9, 3.09, 10.18], [3.47, 10.19, 9.96], [5.79, 0.12, 0.06], [6.01, 4.6, 2.42], [10.61, 9.59, 4.67], [8.42, 0.72, 10.61], [3.98, 6.79, 6.89], [0.01, 10.16, 7.58], [5.76, 3.59, 4.75], [5.19, 4.85, 8.47], [2.9, 4.34, 10.08], [6.56, 2.56, 10.37], [0.54, 4.96, 10.77], [2.38, 0.5, 4.42], [9.6, 3.29, 6.89], [7.45, 7.17, 3.29], [10.8, 4.69, 2.44], [0.35, 1.22, 5.68], [4.06, 6.12, 1.44], [9.57, 5.56, 8.0], [4.0, 7.12, 9.6], [0.78, 6.54, 5.95], [4.6, 6.2, 4.5], [0.14, 1.16, 9.26], [7.16, 1.26, 1.83], [8.65, 3.34, 1.88], [7.5, 9.81, 4.54], [6.33, 7.1, 0.72], [3.19, 10.68, 1.72], [1.94, 6.24, 3.62], [5.08, 2.65, 6.95], [9.98, 7.93, 9.2], [7.13, 4.96, 6.57]], "Si": [[8.48, 1.89, 2.58], [6.98, 1.23, 0.15], [6.45, 9.22, 5.68]], "Sr": [[0.64, 9.23, 2.33], [7.09, 9.57, 1.94], [4.27, 9.02, 7.89], [6.74, 1.26, 5.76]]}}, "density": {"method": "The volume that VASP's r²SCAN+rVV10 gave after the learned potential's quench.", "known_error": "It was 4% from the measured density (root mean square) in 45 oxide glasses and dense films.", "g_per_cm3": 7.65}, "thermal_conductivity": {"method": "Calculated by the harmonic theory of Allen and Feldman, in r²SCAN+rVV10 without spin, by our plane-wave PAW DFT code. That relaxed the cell's atoms again at its volume, to 0.003 eV/Å, and found its force constants by perturbation theory, at 500 eV and Γ. They were interpolated to 4×4×4 wavevectors, with the long-ranged forces of the Born charges. A mode's diffusivity sums its couplings to the others by the heat flux, and we gave that sum's delta function a Gaussian's standard deviation of 1.1 meV, which is four spacings of the lower half of the modes. The modes have Bose–Einstein statistics, and the structure is frozen at every temperature. Anharmonicity, the long free paths of sound waves, any electrons' heat and a film's interfaces are left out.", "known_error": "It usually reads low, and it failed its check on films. For about 55 bulk oxide glasses at room temperature, it gave a median 0.8 of the measured value, and 0.65 to 1.1 for eight in ten. About a quarter of those were measured as diffusivities, which we multiplied by our own heat capacities. For 19 oxide and nitride films the median was 0.8 too, but that range was 0.5 to 1.6, and it predicted the changes between one laboratory's films no better than assuming none. In–Zn and In–Ga–Zn oxides read 0.45 to 0.75, and no oxide of Hf or Zr could be checked. Other temperatures are nearly unchecked, and the cold values can be much lower still, as Si₃N₄'s was at 100 K.", "at_300_k_w_per_m_k": 0.738, "along_x_y_and_z_at_300_k_w_per_m_k": [0.701, 0.764, 0.749], "by_temperature_w_per_m_k": {"100 K": 0.386, "150 K": 0.519, "200 K": 0.618, "250 K": 0.688, "300 K": 0.738, "400 K": 0.799, "500 K": 0.833, "600 K": 0.853}}, "dielectric_response": {"method": "Perturbation theory in r²SCAN+rVV10 by our DFT code, on a shifted 2×2×2 mesh, with the ions' part from the harmonic modes at Γ. One soft mode can dominate that part in a cell.", "known_error": "These weren't themselves checked against measurements. In 356 oxide cells both constants were a median 2% above those of a method in VASP, whose static constant erred by about 25% against measured oxides. That one was 1.6 to 1.8 times too high for five of nine films with much La or Zr, and only 0.4 to 0.6 of the four highest measured constants, those of Nb₂O₅, SrTa₂O₆, LaLuO₃ and a bismuth borate.", "electronic_dielectric_constant": 4.03, "static_dielectric_constant": 17.8, "mean_born_charges_e": {"Hf": 4.72, "La": 4.19, "O": -2.39, "Si": 3.29, "Sr": 2.64}}, "run_times": ["r²SCAN+rVV10 relaxation, perturbation theory with a field and Allen–Feldman sums in our DFT code (97 atoms): 807 s on 16 vCPUs (AMD EPYC)."]}